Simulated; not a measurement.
{"formula": "Tl2HgSnS4", "space_group": "I-42m", "property": "Mössbauer parameters", "of": {"nucleus": "119Sn"}, "method": {"name": "r²SCAN+rVV10", "program": "dft", "known_error": "In our tests its isomer shifts missed 27 measured ones by 0.12 mm/s on average, and its splittings were typically a quarter off, and too large for tin(II)."}, "notes": ["The parameters are for atoms at rest. Velocities are for the γ ray of 23.87 keV. The splitting has the sign of eQVzz, for the excited level's tabulated quadrupole moment Q of −132 mb (Stone, IAEA, INDC(NDS)-0833, 2021).", "The isomer shift is against CaSnO₃ or SnO₂, from the density at the nucleus by a straight line that is fitted to the measured shifts of 27 sites. How well it ranks similar crystals hasn't been tested.", "Spin–orbit coupling is left out, which can move the gradients at and beside Tl, Hg and Sn. In our tests it moved some heavy elements' by next to nothing, and Bi's in Bi₂Se₃ by over half.", "The remaining notes are on the crystal's structure and ground state.", "The gap in r²SCAN+rVV10 is typically 20 to 30% too narrow, by our tests.", "With spin–orbit coupling a gap in r²SCAN+rVV10 is usually too narrow, so it needn't be nearer the real one than the gap without."], "structure": {"cell": {"a": 7.768, "c": 6.754}, "sites": [["Tl", "4c", 0, 0.5, 0], ["Hg", "2a", 0, 0, 0], ["Sn", "2b", 0, 0, 0.5], ["S", "8i", 0.1694, 0.1694, 0.2716]], "relaxed_in": "r²SCAN+rVV10", "starting_structure": "a calculated one, made by putting other elements into a structure from the Materials Project or the Crystallography Open Database and relaxing it with the learned potential PET-OMat"}, "values": {"sites": {"Sn": {"isomer_shift_mm_per_s": 1.38, "quadrupole_splitting_mm_per_s": 0.26, "Vzz_1e21_V_per_m2": -3.15, "asymmetry": 0, "Vzz_axis": "along c"}}}, "ground_state": {"method": "r²SCAN+rVV10", "program": "dft", "energy_above_hull_meV_per_atom": 15, "magnetic_order": "none"}, "notes_on_the_results": {"notes": ["By Löwdin's projections, Sn's valence shell holds 1.17 s and 1.98 p electrons, of which the p orbital along the axis of Vzz holds 0.68 electrons, and the two across it 0.65 each on average. These counts move charge from anions to cations, so they compare only between sites with like neighbours, and to about 0.03 electron. In our tests an imbalance of under 0.2 electron followed the gradient poorly. In a few test crystals an s electron was worth about +3.6 mm/s of shift, and a p electron −0.4."]}, "run_times": {"this_property": ["r²SCAN+rVV10 single point with electric field gradients (8 atoms, 192 k-points): 33 s on 4 vCPUs (Intel Xeon).", "r²SCAN+rVV10 single point (8 atoms, 192 k-points): 38 s on 4 vCPUs (Intel Xeon).", "Together these used 4.7 vCPU-minutes."]}}